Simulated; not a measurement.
{"formula": "Mg16MoAl12", "space_group": "R3m", "property": "Bader charges", "method": {"name": "r²SCAN, with Bader's analysis of the density", "program": "our DFT code", "known_error": "In our tests on over 100 crystals, our DFT code's and VASP's mean charges of an element differed by 0.01 e in the median, and by about 0.3 e at most, in perchlorates, where our DFT code's match a calculation with all the electrons."}, "notes": ["Sites are numbered by element in the order of the structure's list, and are given only where an element's atoms differ by 0.05 e or more.", "A Bader charge is not an oxidation state: in a salt it's usually smaller, and in an alloy it also counts how the atoms share the space.", "Our own script averages the atoms' charges, and gives any maximum of the density on a bond between two like atoms of a non-metal or metalloid to those atoms.", "Electrons between the atoms, as in an electride, count as an atom's unless the density has a maximum there."], "caution": "The crystal's structure or ground state is in some doubt; see the notes after the results.", "structure": {"cell": {"a": 14.441, "c": 9.273}, "sites": [["Mg", "3a", 0, 0, 0], ["Mg", "9b", 0.0959, 0.9041, 0.4955], ["Mg", "9b", 0.1188, 0.8812, 0.8921], ["Mg", "9b", 0.2017, 0.7983, 0.1218], ["Mg", "18c", 0.0401, 0.3599, 0.3668], ["Mo", "3a", 0, 0, 0.2964], ["Al", "9b", 0.2072, 0.7928, 0.6106], ["Al", "9b", 0.2703, 0.7297, 0.38], ["Al", "18c", 0.0008, 0.1812, 0.1896]], "relaxed_in": "r²SCAN", "starting_structure": "a calculated one from the Alexandria database"}, "values": {"mean_charges_e": {"Mg": 1.41, "Mo": -1.63, "Al": -1.74}, "charges_of_unlike_sites_e": {"Mg1": 1.53, "Mg2": 1.41, "Mg3": 1.43, "Mg4": 1.36, "Mg5": 1.39, "Al1": -1.92, "Al2": -1.92, "Al3": -1.56}, "mean_basin_volumes_Å3": {"Mg": 7.8, "Mo": 31.3, "Al": 33.5}}, "ground_state": {"method": "r²SCAN", "program": "our DFT code", "energy_above_hull_meV_per_atom": 77, "magnetic_order": "ferromagnetic"}, "notes_on_the_results": {"notes": ["The remaining notes are on the crystal's structure and ground state.", "DFT often gives a metal weak moments that the real one lacks, so this one's may not be real."]}, "run_times": {"this_property": ["Our DFT code, r²SCAN single point with Bader charges (29 atoms, 6×6×6 k-mesh, spin-polarised): 2.1 min on 16 vCPUs (Intel Xeon)."]}}